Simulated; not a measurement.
{"series": "Zr(CH3O)(CH3)* → Zr(CH3)* + CH3O*, on the clean faces of conductors", "what_changes": "the face", "about": "These values are gathered from the members' own records, and the series may have further members that aren't given here. A pair of members is compared in the methods that have both. The methods disagree on it if two put it in opposite orders, each by more than any stated margin, and it's otherwise too close to tell if one is within that margin. Signs are counted likewise. A percentage is null where the mean size is within the margin. Agreement between methods doesn't show that they're right.", "quantities": [{"quantity": "the reaction's energy, in eV", "methods_and_checks": ["Plane-wave PAW DFT. rev-vdW-DF2 made the structures and vibrations, from starts that learned potentials proposed, and r²SCAN+rVV10, optB88-vdW and RPBE are single points on those structures. optB88-vdW is close kin to rev-vdW-DF2, so their agreement shows little, and RPBE has no dispersion, so it binds large fragments too weakly. A star marks what is adsorbed. Each fragment is alone in its cell on a clean face, where a film that grows is crowded and rough. Energies are electronic, with no zero-point energy unless they say so. Against 9 binding energies of H, O and small molecules on Ru, Rh and Ir, derived from measurements, the mean absolute error was 0.33 eV (29% of the mean size) in rev-vdW-DF2, 0.49 (43%) in r²SCAN+rVV10, 0.33 (29%) in optB88-vdW and 0.29 (25%) in RPBE. In rev-vdW-DF2, all of them were too strong. RPBE's error is mostly that of NH₃ and two alkanes, which it binds too weakly or not at all. In rev-vdW-DF2, 7 differences between them of over 0.2 eV (0.61 on average) were 25% off, and 100% had the right sign. So rev-vdW-DF2 missed our pass mark (0.2 eV and 25%, with differences under 50% off and 85% right in sign). Trends between faces are barely tested. No measured case had a halogen, a precursor or a large ligand, or was on Mo or a compound. In all 26 whole reactions that were checked against tabulated enthalpies (of metal halides, carbonyls and RuO₄), all four methods put the way from the gaseous precursor to the film too far uphill, by a mean 1.6 to 1.9 eV a molecule (47% to 57% of the mean size). Their spread doesn't show this error, and how it's shared among the steps is unknown."], "members": [{"member": "D0₂₃-ZrAl₃(110)", "rev-vdW-DF2": 0.4, "r²SCAN+rVV10": 0.38, "optB88-vdW": 0.36, "RPBE": 0.36}, {"member": "ZrSi₂(021)", "rev-vdW-DF2": 0.15, "r²SCAN+rVV10": 0.07, "optB88-vdW": 0.12, "RPBE": 0.17}], "agreement": {"margin": 0.05, "all methods but RPBE": {"on_each_member's_sign": {"agree": 2, "disagree": 0}, "on_each_pair's_order": {"agree": 1, "disagree": 0}}, "all methods": {"on_each_member's_sign": {"agree": 2, "disagree": 0}, "on_each_pair's_order": {"agree": 1, "disagree": 0}}, "r²SCAN+rVV10 against rev-vdW-DF2": {"on_each_member's_sign": {"agree": 2, "disagree": 0}, "on_each_pair's_order": {"agree": 1, "disagree": 0}, "mean_difference": -0.05, "mean_absolute_difference_as_percent_of_the_mean_size": 18.2, "mean_absolute_difference_in_changes_between_members_as_percent_of_their_mean_size": 24.0}, "optB88-vdW against rev-vdW-DF2": {"on_each_member's_sign": {"agree": 2, "disagree": 0}, "on_each_pair's_order": {"agree": 1, "disagree": 0}, "mean_difference": -0.035, "mean_absolute_difference_as_percent_of_the_mean_size": 12.7, "mean_absolute_difference_in_changes_between_members_as_percent_of_their_mean_size": 4.0}, "RPBE against rev-vdW-DF2": {"on_each_member's_sign": {"agree": 2, "disagree": 0}, "on_each_pair's_order": {"agree": 1, "disagree": 0}, "mean_difference": -0.01, "mean_absolute_difference_as_percent_of_the_mean_size": 10.9, "mean_absolute_difference_in_changes_between_members_as_percent_of_their_mean_size": 24.0}}}, {"quantity": "the barrier, as the rise from the reactants to the highest of them, the top and the products, in eV", "methods_and_checks": ["Plane-wave PAW DFT. rev-vdW-DF2 made the structures and vibrations, from starts that learned potentials proposed, and r²SCAN+rVV10, optB88-vdW and RPBE are single points on those structures. optB88-vdW is close kin to rev-vdW-DF2, so their agreement shows little, and RPBE has no dispersion, so it binds large fragments too weakly. A star marks what is adsorbed. Each fragment is alone in its cell on a clean face, where a film that grows is crowded and rough. Energies are electronic, with no zero-point energy unless they say so. Against 15 barriers of small molecules on Ru, Rh, Ir and NiAl, derived from measurements (three are those of functionals that match molecular beams, one of them RPBE), the mean absolute error was 0.41 eV (46% of the mean size) in rev-vdW-DF2, 0.50 (55%) in r²SCAN+rVV10, 0.35 (39%) in optB88-vdW and 0.16 (18%) in RPBE. On average rev-vdW-DF2 put the 7 from the gas 0.56 eV (77%) too low, the 5 splittings on the surface 0.29 eV (31%) too low and the 3 recombinations 0.28 eV (22%) too high. In rev-vdW-DF2, 29 differences between them of over 0.2 eV (0.87 on average) were 58% off, and 86% had the right sign. So rev-vdW-DF2 missed our pass mark (0.2 eV and 25%, with differences under 50% off and 85% right in sign). RPBE met it. Trends between faces are barely tested. No measured case had a halogen, a precursor or a large ligand, or was on Mo or a silicide. In all 26 whole reactions that were checked against tabulated enthalpies (of metal halides, carbonyls and RuO₄), all four methods put the way from the gaseous precursor to the film too far uphill, by a mean 1.6 to 1.9 eV a molecule (47% to 57% of the mean size). Their spread doesn't show this error, and how it's shared among the steps is unknown."], "members": [{"member": "D0₂₃-ZrAl₃(110)", "rev-vdW-DF2": 1.16, "r²SCAN+rVV10": 1.24, "optB88-vdW": 1.16, "RPBE": 1.3}, {"member": "ZrSi₂(021)", "rev-vdW-DF2": 0.98, "r²SCAN+rVV10": 0.97, "optB88-vdW": 0.93, "RPBE": 0.78}], "agreement": {"margin": 0.05, "all methods but RPBE": {"on_each_member's_sign": {"agree": 2, "disagree": 0}, "on_each_pair's_order": {"agree": 1, "disagree": 0}}, "all methods": {"on_each_member's_sign": {"agree": 2, "disagree": 0}, "on_each_pair's_order": {"agree": 1, "disagree": 0}}, "r²SCAN+rVV10 against rev-vdW-DF2": {"on_each_member's_sign": {"agree": 2, "disagree": 0}, "on_each_pair's_order": {"agree": 1, "disagree": 0}, "mean_difference": 0.035, "mean_absolute_difference_as_percent_of_the_mean_size": 4.2, "mean_absolute_difference_in_changes_between_members_as_percent_of_their_mean_size": 50.0}, "optB88-vdW against rev-vdW-DF2": {"on_each_member's_sign": {"agree": 2, "disagree": 0}, "on_each_pair's_order": {"agree": 1, "disagree": 0}, "mean_difference": -0.025, "mean_absolute_difference_as_percent_of_the_mean_size": 2.3, "mean_absolute_difference_in_changes_between_members_as_percent_of_their_mean_size": 27.8}, "RPBE against rev-vdW-DF2": {"on_each_member's_sign": {"agree": 2, "disagree": 0}, "on_each_pair's_order": {"agree": 1, "disagree": 0}, "mean_difference": -0.03, "mean_absolute_difference_as_percent_of_the_mean_size": 15.9, "mean_absolute_difference_in_changes_between_members_as_percent_of_their_mean_size": 188.9}}}]}